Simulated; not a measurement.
{"formula": "Ba3Sr5Ti8O24", "space_group": "P4/mmm", "property": "Bader charges", "method": {"name": "r²SCAN, with Bader's analysis of the density", "program": "our DFT code", "known_error": "In our tests on over 100 crystals, our DFT code's and VASP's mean charges of an element differed by 0.01 e in the median, and by about 0.3 e at most, in perchlorates, where our DFT code's match a calculation with all the electrons."}, "notes": ["A Bader charge is not an oxidation state: in a salt it's usually smaller, and in an alloy it also counts how the atoms share the space.", "Our own script averages the atoms' charges, and gives any maximum of the density on a bond between two like atoms of a non-metal or metalloid to those atoms.", "The remaining notes are on the crystal's structure and ground state.", "The gap in r²SCAN is typically 20 to 30% too narrow, by our tests."], "structure": {"cell": {"a": 7.88, "c": 7.879}, "sites": [["Ba", "1a", 0, 0, 0], ["Ba", "2f", 0, 0.5, 0], ["Sr", "1b", 0, 0, 0.5], ["Sr", "1c", 0.5, 0.5, 0], ["Sr", "1d", 0.5, 0.5, 0.5], ["Sr", "2e", 0, 0.5, 0.5], ["Ti", "8r", 0.2513, 0.2513, 0.2538], ["O", "4j", 0.2534, 0.2534, 0], ["O", "4k", 0.2515, 0.2515, 0.5], ["O", "8s", 0.251, 0, 0.2575], ["O", "8t", 0.2528, 0.5, 0.2554]], "relaxed_in": "r²SCAN", "starting_structure": "a calculated one from the Materials Project"}, "values": {"mean_charges_e": {"Ba": 1.56, "Sr": 1.64, "Ti": 2.33, "O": -1.31}, "mean_basin_volumes_Å3": {"Ba": 20.0, "Sr": 15.5, "Ti": 6.8, "O": 12.4}}, "ground_state": {"method": "r²SCAN", "program": "our DFT code", "energy_above_hull_meV_per_atom": 5, "magnetic_order": "none"}, "run_times": {"this_property": ["Our DFT code, r²SCAN single point with Bader charges (40 atoms, 5×5×5 k-mesh): 18 s on 16 vCPUs (AMD EPYC)."]}}